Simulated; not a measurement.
{"formula": "PdPt3Si2", "space_group": "Pmc2_1", "property": "band gap", "method": {"name": "HSE06, without phonons or spin–orbit coupling, but for the values that name the coupling", "program": "dft", "known_error": "In our tests HSE06 closed several narrow gaps, of up to 0.3 eV, and an optical one of 0.75 eV. A zero can also be false where the real crystal has a lower symmetry."}, "values": {"band_gap_eV": 0.0, "band_gap_with_spin_orbit_eV": 0.0}, "structure": {"cell": {"a": 3.735, "b": 7.297, "c": 6.416}, "sites": [["Pd", "2a", 0, 0.0885, 0], ["Pt", "2a", 0, 0.3308, 0.3989], ["Pt", "2b", 0.5, 0.1721, 0.6702], ["Pt", "2b", 0.5, 0.3921, 0.0599], ["Si", "2a", 0, 0.3666, 0.7836], ["Si", "2b", 0.5, 0.1311, 0.2915]], "relaxed_in": "r²SCAN", "starting_structure": "a calculated one from the Alexandria database"}, "ground_state": {"method": "r²SCAN", "program": "dft", "energy_above_hull_meV_per_atom": 54, "band_gap_eV": 0.0, "band_gap_with_spin_orbit_eV": 0.0, "magnetic_order": "none"}, "notes_on_the_results": {"notes": ["When HSE06 is made self-consistent with spin–orbit coupling, there is still no gap."]}, "run_times": {"this_property": ["HSE06 single point with band energies (12 atoms, 108 k-points, bands at 9 k-points): 48 s on 16 vCPUs (AMD EPYC).", "r²SCAN+SOC single point with band energies (12 atoms, 168 k-points, with a search for the band edges over many further k-points): 22 s on 16 vCPUs (AMD EPYC).", "HSE06+SOC single point with band energies (12 atoms, 108 k-points, bands at 3 k-points): 4.1 min on 32 vCPUs (AMD EPYC).", "Together these used 2.5 vCPU-hours."]}}